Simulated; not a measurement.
{"formula": "Nb2Co3Zn", "space_group": "P6_3/mmc", "property": "orbital make-up of the electronic states", "method": {"name": "r²SCAN, with Löwdin's projections of the states", "program": "our DFT code", "known_error": "In our tests on 61 crystals, our DFT code and VASP agreed within 0.05 eV on a centre and 1 point on a share nine times in ten, but another choice of orbitals often changes a share by 10 to 60% of itself, and typically moves a centre by 0.1 eV, or by 0.3 for an early metal's d and 0.7 for a metal's p."}, "notes": ["Our DFT code projects the states on free atoms' orbitals, made orthogonal by Löwdin's method, and our own script averages over energy, so counts and shares are approximate.", "A shell's centre is the mean energy of the middle 80% of its filled states, over all its element's atoms, and its marks are the means around their 10% and 90% points. Its count includes its share of the bonds, so a formally empty shell has one too.", "In our tests against measurement (in arXiv:1505.05245 and arXiv:2007.11150), r²SCAN put the d states of Zn and Cd 1.6 to 3.2 eV too high.", "Energies are from the Fermi level, and states are counted down to −12 eV, or −17 for Nb 4d and Zn 3d. A shell may have gaps between its marks, so its centre is a mean and needn't be a level. Weight in a distant band can pull a mark far out, and the centre too.", "Densities of states are of both spins, and are converged to about 5%, except beside narrow peaks and in dips. Those at the Fermi level are averaged over about 0.1 eV, so beside a steep edge they take in its tail.", "The rest of the states lies in shells that aren't named, such as most elements' outer s, or in no orbital, as between the atoms. Most metals' empty p shells aren't projected on, so their neighbours' counts and shares take in part of that weight.", "The remaining notes are on the crystal's structure and ground state.", "r²SCAN puts the magnetic metals Cr, Fe and Co too low in energy beside many of their compounds, so one that has been made can seem unstable, most of all where that element is among its competing phases.", "r²SCAN can give a metal moments that are too large, or that the real one lacks, and can choose the wrong order."], "structure": {"cell": {"a": 4.815, "c": 8.112}, "sites": [["Nb", "4f", "1/3", "2/3", 0.068], ["Co", "6h", 0.8283, 0.6566, 0.25], ["Zn", "2a", 0, 0, 0]], "relaxed_in": "r²SCAN", "starting_structure": "a calculated one from the Alexandria database"}, "values": {"filled_shells": {"Nb 4d": {"electrons_per_atom": 4.5, "centre_eV": -2.1, "lower_mark_eV": -5.0, "upper_mark_eV": -0.4}, "Co 3d": {"electrons_per_atom": 7.7, "centre_eV": -2.88, "lower_mark_eV": -4.6, "upper_mark_eV": -1.1}, "Zn 3d": {"electrons_per_atom": 9.9, "centre_eV": -7.5, "lower_mark_eV": -7.7, "upper_mark_eV": -7.0}}, "states_at_the_fermi_level_per_eV_per_atom": 0.9, "mean_states_per_eV_per_atom_in_ranges_from_the_fermi_level": {"−1.5 to 0 eV": 0.94, "−0.3 to 0 eV": 0.62, "0 to 0.3 eV": 0.87, "0 to 1.5 eV": 0.98}, "shares_at_the_fermi_level_percent": {"Co 3d": 51, "Nb 4d": 37, "the rest": 12}, "states_at_the_fermi_level_per_eV_per_atom_of_its_element": {"Nb 4d": 1.0, "Co 3d": 0.91, "Zn 3d": 0.025}}, "ground_state": {"method": "r²SCAN", "program": "our DFT code", "energy_above_hull_meV_per_atom": 68, "magnetic_order": "ferromagnetic"}, "notes_on_the_results": {"notes": ["Within 1.5 eV of the Fermi level the density of states, per eV and atom and averaged over about 0.1 eV, is highest (1.26) at −0.70 eV. Within 1.5 eV of the Fermi level it is lowest (0.54) at −0.25 eV."]}, "run_times": {"this_property": ["Our DFT code, r²SCAN single point with density of states (12 atoms, 405 k-points, 2,048-point k-mesh for the density of states, spin-polarised): 40 s on 16 vCPUs (Intel Xeon)."]}}